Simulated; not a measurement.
{"formula": "YSbAs2", "space_group": "Pm", "property": "band gap", "method": {"name": "HSE06, without phonons or spin–orbit coupling, but for the values that name the coupling", "program": "dft", "known_error": "In our tests HSE06 closed several narrow gaps, of up to 0.3 eV, and an optical one of 0.75 eV. A zero can also be false where the real crystal has a lower symmetry."}, "values": {"band_gap_eV": 0.0, "band_gap_with_spin_orbit_eV": 0.0}, "structure": {"cell": {"a": 4.19, "b": 4.089, "c": 5.928, "beta": 92.33}, "sites": [["Y", "1a", 0, 0, 0], ["Sb", "1b", 0.3947, 0.5, 0.5608], ["As", "1a", 0.9677, 0, 0.5072], ["As", "1b", 0.4931, 0.5, 0.0139]], "relaxed_in": "r²SCAN+rVV10", "starting_structure": "a calculated one from the Alexandria database"}, "ground_state": {"method": "r²SCAN+rVV10", "program": "dft", "energy_above_hull_meV_per_atom": 73, "band_gap_eV": 0.0, "band_gap_with_spin_orbit_eV": 0.0, "magnetic_order": "none"}, "notes_on_the_results": {"notes": ["The valence and conduction bands overlap, by at least 0.36 eV.", "When HSE06 is made self-consistent with spin–orbit coupling, any gap is still under 0.05 eV."]}, "run_times": {"this_property": ["HSE06 single point with band energies (4 atoms, 168 k-points, bands at 7 k-points): 17 s on 16 vCPUs (AMD EPYC).", "HSE06+SOC single point with band energies (4 atoms, 168 k-points, bands at 3 k-points): 1.9 min on 16 vCPUs (AMD EPYC).", "Together these used 35 vCPU-minutes."]}}